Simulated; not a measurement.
{"formula": "LaPdCuIn", "space_group": "R3m", "property": "electric field gradients and quadrupole couplings", "method": {"name": "r²SCAN", "program": "our DFT code", "known_error": "In our tests on 74 crystals, 83 quadrupole couplings of various elements lay typically 10% from the measured ones, and within 25% four times in five, though small ones can be far off."}, "notes": ["The gradients are for atoms at rest. Vzz is the tensor's principal value of largest size. A coupling is the size of eQVzz/h, for the isotope's tabulated quadrupole moment Q (Stone, IAEA, INDC(NDS)-0833, 2021).", "Spin–orbit coupling is left out, which can move the gradients at and beside In. In our tests it moved some heavy elements' by next to nothing, and Bi's in Bi₂Se₃ by over half.", "The gradient at Pd is what is left of large parts that cancel. In our repeats of gradients over 0.3 × 10²¹ V/m² that passed our other checks, our DFT code's and VASP's sizes differed by over a quarter at 3 of 36 sites of Pd and 12 of 55 of Pt."], "caution": "Some of these results are doubtful; see the notes after them.", "values": {"sites": {"La": {"Vzz_1e21_V_per_m2": -5.01, "asymmetry": 0.0, "isotope": "139La", "quadrupole_coupling_size_MHz": 25.0, "highest_NQR_line_MHz": 5.35}, "Pd": {"Vzz_1e21_V_per_m2": 9.65, "asymmetry": 0.0, "isotope": "105Pd", "quadrupole_coupling_size_MHz": 154, "highest_NQR_line_MHz": 46.2}, "Cu": {"Vzz_1e21_V_per_m2": 6.78, "asymmetry": 0.0, "Vzz_axis": "along c (towards a neighbouring La)", "isotope": "63Cu", "quadrupole_coupling_size_MHz": 36.0, "highest_NQR_line_MHz": 18.0}, "In": {"Vzz_1e21_V_per_m2": 15.0, "asymmetry": 0.0, "isotope": "115In", "quadrupole_coupling_size_MHz": 280, "highest_NQR_line_MHz": 46.7}}}, "structure": {"cell": {"a": 4.617, "c": 14.227}, "sites": [["La", "3a", 0, 0, 0], ["Pd", "3a", 0, 0, 0.2097], ["Cu", "3a", 0, 0, 0.7952], ["In", "3a", 0, 0, 0.4936]], "relaxed_in": "r²SCAN", "starting_structure": "a calculated one from the Alexandria database"}, "ground_state": {"method": "r²SCAN", "program": "our DFT code", "energy_above_hull_meV_per_atom": 112, "magnetic_order": "none"}, "notes_on_the_results": {"notes": ["By Löwdin's projections, Cu's d orbitals hold 9.73 electrons, and dxy + dx²−y² − (dxz + dyz)/2 − dz² is −0.01, with z along the axis of Vzz. These counts move charge from anions to cations, so they compare only between sites with like neighbours, and to about 0.03 electron. A positive imbalance makes Vzz more positive, but uneven p orbitals, which aren't counted, often outweigh it.", "At La, Pd and In, a coarser mesh of k-points may change the gradient by up to a quarter, or by 0.04 × 10²¹ V/m² where it is small."]}, "run_times": {"this_property": ["Our DFT code, r²SCAN single point with electric field gradients, 2 runs (4 atoms): 35 s (5,488 k-points) and 70 s (12,096 k-points) on 16 vCPUs (Intel Xeon).", "Our DFT code, r²SCAN single point (4 atoms, 2,700 k-points): 90 s on 4 vCPUs (Intel Xeon).", "Together these used 34 vCPU-minutes."]}}